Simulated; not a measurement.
{"formula": "Rb2CePmS4", "space_group": "P2/m", "property": "magnetic ground state among collinear orders", "method": {"name": "r²SCAN+rVV10", "program": "our DFT code", "known_error": "On compounds of Ce, Yb and the actinides in our tests, it told rightly whether a magnet has a net moment or is an antiferromagnet in 29 of 41, and gave moments to 30 of 43 that have no magnetic order. Its competing phases and elements may have used any of our builds. Put on one zero, their energies agreed within 0.13 meV per atom in nine of ten, but about one magnetic run in fifty ended in another state."}, "notes": ["The moments are spins alone, and a site's is that within a sphere whose radius is about 0.4 of its atom's shortest bond.", "Pm is calculated as trivalent, with its 4f electrons held in the core, so their moment and levels are left out. Its PAW file is pslibrary's, regenerated with an added f projector that was set by agreement with VASP.", "r²SCAN leaves the 4f electron of trivalent Ce at the Fermi level, which can make an insulator a metal. A partly filled 4f shell has several states in r²SCAN, and a calculation can end in one that is up to 0.1 eV per atom above the lowest.", "Beside the open 4f shell of trivalent Ce, Eu or Yb, the gap in r²SCAN+rVV10 usually opens at the 4f levels, and was 4 to 8 times too narrow in our tests on five oxides.", "The moment on Ce is the spin alone, without the orbital moment, which opposes the spin and is usually larger."], "caution": "Some of these results are doubtful; see the notes after them.", "values": {"magnetic_order_without_the_4f_moments_of_Pm": "ferromagnetic", "kind_of_order_is_decided_in_this_method": false, "net_moment_without_the_4f_moments_of_Pm_μB_per_formula_unit": 1.0, "magnetisation_without_the_4f_moments_of_Pm_T": 0.05, "site_moments_without_the_4f_moments_of_Pm_μB": {"Ce": 0.99}, "list_of_orders": [{"order": "spins opposed in all of the Ce–Ce pairs at 4.20 Å, none at 7.28 Å and all at 7.99 Å", "energy_meV_per_magnetic_atom": -0.1}, {"order": "spins opposed in all of the Ce–Ce pairs at 4.20 Å, none at 7.28 Å and none at 7.99 Å", "energy_meV_per_magnetic_atom": -0.1}, {"order": "spins opposed in none of the Ce–Ce pairs at 4.20 Å, none at 7.28 Å and all at 7.99 Å", "energy_meV_per_magnetic_atom": 0.0}, {"order": "parallel spins", "energy_meV_per_magnetic_atom": 0}]}, "structure": {"cell": {"a": 7.276, "b": 4.2, "c": 7.987, "beta": 107.67}, "sites": [["Rb", "1a", 0, 0, 0], ["Rb", "1e", 0.5, 0.5, 0], ["Ce", "1f", 0, 0.5, 0.5], ["Pm", "1g", 0.5, 0, 0.5], ["S", "2m", 0.236, 0, 0.6993], ["S", "2n", 0.2698, 0.5, 0.3012]], "relaxed_in": "r²SCAN+rVV10", "starting_structure": "a calculated one from the Alexandria database"}, "ground_state": {"method": "r²SCAN+rVV10", "program": "our DFT code", "energy_above_hull_meV_per_atom": 0}, "notes_on_the_results": {"notes": ["By their coarse meshes of k-points, the list's energies can be several meV off.", "The magnetic order is undecided, since the lowest states are too close to rank with confidence. One of them has opposed spins and no net moment, and the values are for another.", "No state is clearly lower than this one, of those found from nine collinear starts. The list's distances and energies, per Ce, are from rougher runs with fewer k-points, on the structure relaxed from parallel spins. With the full k-points, and relaxed only where that promised a gain, the best other state lies 0.1 meV per Ce lower. That is so slight that parallel spins are shown by convention. The gap depends on the order: in r²SCAN+rVV10 and on the same k-points, another state, with opposed spins and no net moment, has a gap that is 0.06 eV wider. The list leaves out further states, from +0.1 up."]}}